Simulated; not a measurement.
{"formula": "NaCaSb", "space_group": "P-62m", "property": "orbital make-up of the electronic states", "method": {"name": "r²SCAN+rVV10, with Löwdin's projections of the states", "program": "our DFT code", "known_error": "In our tests on 61 crystals, our DFT code and VASP agreed within 0.05 eV on a centre and 1 point on a share nine times in ten, but another choice of orbitals often changes a share by 10 to 60% of itself, and typically moves a centre by 0.1 eV, or by 0.3 for an early metal's d and 0.7 for a metal's p."}, "notes": ["Our DFT code projects the states on free atoms' orbitals, made orthogonal by Löwdin's method, and our own script averages over energy, so counts and shares are approximate.", "A shell's centre is the mean energy of the middle 80% of its filled states, over all its element's atoms, and its marks are the means around their 10% and 90% points. Its count includes its share of the bonds, so a formally empty shell has one too.", "Energies are from the valence-band top, and states are counted down to −17 eV. A shell may have gaps between its marks, so its centre is a mean and needn't be a level. Weight in a distant band can pull a mark far out, and the centre too.", "The shares of the highest filled and the lowest empty state are means over any states that are degenerate with them. Those within 0.3 eV can differ, since a flatter band nearby can outweigh that state.", "The rest of the states lies in shells that aren't named, such as most elements' outer s, or in no orbital, as between the atoms. Most metals' empty p shells aren't projected on, so their neighbours' counts and shares take in part of that weight.", "The empty d shell of Ca is projected on for the shares, and not for the counts.", "The d shell of Ca is wide enough to take in part of the neighbours' states, so its weight in the filled states can be too high.", "These states are calculated without spin–orbit coupling, which would split Sb 5p.", "The remaining notes are on the crystal's structure and ground state.", "The gap in r²SCAN+rVV10 is typically 20 to 30% too narrow, by our tests.", "With spin–orbit coupling a gap in r²SCAN+rVV10 is usually too narrow, so it needn't be nearer the real one than the gap without."], "values": {"filled_shells": {"Sb 5s": {"electrons_per_atom": 1.7, "centre_eV": -8.33, "lower_mark_eV": -8.6, "upper_mark_eV": -7.4}, "Sb 5p": {"electrons_per_atom": 4.9, "centre_eV": -1.41, "lower_mark_eV": -2.6, "upper_mark_eV": -0.6}}, "shares_within_0.3_eV_of_the_valence_band_top_percent": {"Sb 5p": 87, "Ca 3d": 11, "the rest": 2}, "shares_within_0.3_eV_of_the_conduction_band_bottom_percent": {"Ca 3d": 57, "Sb 5p": 3, "Sb 5s": 2, "the rest": 38}, "shares_of_the_highest_filled_state_percent": {"Sb 5p": 89, "Ca 3d": 10, "the rest": 1}, "shares_of_the_lowest_empty_state_percent": {"Ca 3d": 66, "Sb 5s": 7, "the rest": 28}}, "structure": {"cell": {"a": 7.962, "c": 4.675}, "sites": [["Na", "3f", 0.2433, 0, 0], ["Ca", "3g", 0.5844, 0, 0.5], ["Sb", "1b", 0, 0, 0.5], ["Sb", "2c", "1/3", "2/3", 0]], "relaxed_in": "r²SCAN+rVV10", "starting_structure": "a calculated one from the Open Quantum Materials Database"}, "ground_state": {"method": "r²SCAN+rVV10", "program": "our DFT code", "energy_above_hull_meV_per_atom": 0, "magnetic_order": "none"}, "run_times": {"this_property": ["Our DFT code, r²SCAN+rVV10 single point with density of states, 2 runs (9 atoms, 96 k-points, 768-point k-mesh for the density of states): 16 to 24 s each on 16 vCPUs.", "Of these, the runs added for the analysis of the shells (methods run: r²SCAN+rVV10) used 6.4 vCPU-minutes.", "Of these, the runs added for the analysis of the band edges (methods run: r²SCAN+rVV10) used 4.3 vCPU-minutes.", "A calculation may also rest on runs that weren't added for it."]}}